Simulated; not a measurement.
{"formula": "InAsSe3", "space_group": "Cmc2_1", "property": "point defect", "of": {"defect": "interstitial H"}, "method": {"name": "r²SCAN+rVV10 supercell at one k-point, searched from several starting structures in PBEsol, corrected for its size, and set against HSE06's band edges", "program": "VASP 6.6.1, with our DFT code for the band edges and the permittivity, and pydefect 0.10.1 for the correction", "known_error": "Hydrogen's levels were 0.07 eV from measured ones on average in eight semiconductors; formation energies were 0.5 eV off for Schottky and Frenkel pairs, nearly all in halides, and a like calculation of neutral oxygen vacancies was 0.8 eV off."}, "notes": ["Charges from +1 to −1 were calculated, in a supercell of 50 atoms whose images lie 10.1 Å apart. There, at one mean-value k-point, away from Γ, VASP relaxed eleven defect structures with PBEsol, and then, with r²SCAN+rVV10, the best at each charge that the defect held. A relaxation stops, often at its first step in the second functional, once it is predicted to gain under 4 meV more in the first or 8 meV in the second, and that gain is counted. One that runs out of steps may have up to 50 meV left. The size correction (after Kumagai and Oba) uses a static permittivity of 11 to 65 by axis.", "H₂ is taken as no richer than at 1000 K and 1 bar, and all else is at 0 K.", "Only its likeliest places were calculated, so a lower one may have been missed. Only the nearest neighbours are listed, so longer bonds may be left out."], "caution": "The crystal's structure or ground state is in some doubt; see the notes after the results.", "values": {"host_band_gap_eV": 1.22, "stable_charges": [1, -1], "transition_levels": [{"charges": "+1/-1", "above_valence_band_eV": 0.73, "below_conduction_band_eV": 0.49}], "formation_energy_with_fermi_level_at_valence_band_top_eV": {"+1": 0.61, "-1": 2.07}, "formation_energy_with_fermi_level_in_mid_gap_eV": 1.23, "growth_for_these_energies": {"favours_the_defect": "most", "chemical_potentials_from_elements_at_0_K_eV": {"H": -0.71}, "in_equilibrium_with": ["H₂ gas at 1000 K and 1 bar"]}}, "structure": {"cell": {"a": 3.855, "b": 19.414, "c": 6.598}, "sites": [["In", "4a", 0, 0.162, 0], ["As", "4a", 0, 0.3522, 0.0001], ["Se", "4a", 0, 0.0791, 0.3424], ["Se", "4a", 0, 0.2502, 0.6535], ["Se", "4a", 0, 0.4164, 0.3236]], "relaxed_in": "r²SCAN+rVV10", "starting_structure": "a calculated one from the Alexandria database"}, "ground_state": {"method": "r²SCAN+rVV10", "program": "our DFT code", "energy_above_hull_meV_per_atom": 4, "magnetic_order": "none"}, "notes_on_the_results": {"notes": ["Aligned by the mean electrostatic potential, HSE06's valence-band top lies 0.13 eV below r²SCAN+rVV10's, and its conduction-band bottom 0.14 eV above r²SCAN+rVV10's, whose gap is 0.95 eV with the supercell's settings. Unless it is said below, a deep level stays put while those edges move, so its depth changes by that edge's shift.", "The level (+1/−1) takes more than one electron at once (negative U), and there the charge 0 lies 0.49 eV higher by a hydrogen-like estimate.", "At a charge of +1, it has 1 Se at 1.49 Å. At a charge of −1, it has 1 As at 1.53 Å, and one As atom has moved 1.4 Å away from it.", "The remaining notes are on the crystal's structure and ground state.", "The crystal's relaxation moved far from the starting structure.", "At its size, the gap in r²SCAN+rVV10 is typically 20 to 40% too narrow, by our tests, and can be under half the real one."]}, "run_times": {"this_property": ["Our DFT code, r²SCAN single point, 2 runs (10 atoms): 11 s (36 k-points) and 25 s (144 k-points) on 4 vCPUs (AMD EPYC).", "Our DFT code, r²SCAN single point with band energies, 3 runs (10 atoms, 36 k-points): from 12 s (bands at 35 k-points) to 18 s (bands at 66 k-points) on 4 vCPUs (AMD EPYC), summing to 42 s.", "Our DFT code, HSE06 single point with band energies (10 atoms, 80 k-points, bands at 6 k-points): 5.1 min on 16 vCPUs (Intel Xeon).", "Our DFT code, r²SCAN single point with band energies (10 atoms, 135 k-points, bands at 4 k-points): 14 s on 4 vCPUs (Intel Xeon).", "Our DFT code, r²SCAN DFPT Γ-point phonons, permittivity and Born charges with their ground state (10 atoms, 135 k-points, 600-point k-mesh for the density and further k-points of its own for the field's response): 2.2 min on 16 vCPUs (Intel Xeon).", "pydefect, finite-size charge corrections, 11 runs: 2 to 3 s each on 4 vCPUs (AMD EPYC), summing to 30 s.", "Its runs, timed or not, include those on the perfect crystal, and any on an element, but not those behind its hull of competing phases."]}}